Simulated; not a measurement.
{"formula": "Rb2NaErF6", "space_group": "Fm-3m", "property": "Bader charges", "method": {"name": "r²SCAN, with Bader's analysis of the density", "program": "our DFT code", "known_error": "In our tests on ten compounds of lanthanides with 4f in the core, our DFT code's charge on the lanthanide was 0.03 to 0.08 e higher than VASP's, and no other element's differed by more."}, "notes": ["A Bader charge is not an oxidation state: in a salt it's usually smaller, and in an alloy it also counts how the atoms share the space.", "Our own script averages the atoms' charges, and gives any maximum of the density on a bond between two like atoms of a non-metal or metalloid to those atoms.", "The remaining notes are on the crystal's structure and ground state.", "Er is calculated as trivalent, with its 4f electrons held in the core, so their moment and levels are left out. Its PAW file is pslibrary's, regenerated with an added f projector that was set by agreement with VASP.", "The gap in r²SCAN is usually too narrow, but the 4f levels that are left out, above all Pr's and Tb's, can really lie inside a wide gap, and make the real one narrower still."], "values": {"mean_charges_e": {"Rb": 0.91, "Na": 0.9, "Er": 2.31, "F": -0.84}, "mean_basin_volumes_Å3": {"Rb": 25.5, "Na": 7.7, "Er": 12.2, "F": 16.4}}, "structure": {"cell": {"a": 8.78}, "sites": [["Rb", "8c", 0.25, 0.25, 0.25], ["Na", "4a", 0, 0, 0], ["Er", "4b", 0.5, 0.5, 0.5], ["F", "24e", 0.2569, 0, 0]], "relaxed_in": "r²SCAN", "starting_structure": "a calculated one from the Materials Project"}, "ground_state": {"method": "r²SCAN", "program": "our DFT code", "energy_above_hull_meV_per_atom": 0, "magnetic_order_without_4f_moments": "none"}, "run_times": {"this_property": ["Our DFT code, r²SCAN single point with Bader charges (10 atoms, 6×6×6 k-mesh): 5 s on 4 vCPUs (AMD EPYC)."]}}